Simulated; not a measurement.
{"formula": "HfPd4Pt4", "space_group": "I4/mmm", "property": "plasma frequency and Fermi velocity", "method": {"name": "r²SCAN", "program": "The DFT code and BoltzTraP2 26.3.1", "known_error": "In our tests on 28 metals, its plasma frequencies missed the measured ones by 13% in the median and were mostly too high, most of all in the magnets Fe and FeSn, at 1.7 and 2.6 times the measured."}, "notes": ["BoltzTraP2 interpolated the bands from 938 irreducible k-points. The sums over the Fermi surface are at 300 K, without spin–orbit coupling. The plasma frequency is Drude's, unscreened. All electrons are taken to have one mean free path λ, which isn't calculated. Correlations that make electrons heavier are left out."], "values": {"plasma_frequency_eV": 5.16, "rms_fermi_velocity_1e5_m_per_s": 3.7, "resistivity_times_mean_free_path_1e-16_ohm_m2": 8.43, "lowest_plasma_frequency_eV": 4.81, "highest_plasma_frequency_eV": 5.32, "resistivity_times_mean_free_path_along_best_axis_1e-16_ohm_m2": 8.26, "resistivity_times_mean_free_path_along_worst_axis_1e-16_ohm_m2": 8.8}, "structure": {"cell": {"a": 8.356, "c": 3.999}, "sites": [["Hf", "2a", 0, 0, 0], ["Pd", "8i", 0.3321, 0, 0], ["Pt", "8h", 0.3346, 0.3346, 0]], "relaxed_in": "r²SCAN", "starting_structure": "a calculated one, made by putting other elements into a structure from the Materials Project or the Crystallography Open Database and relaxing it with the learned potential PET-OMat"}, "ground_state": {"method": "r²SCAN", "program": "dft", "energy_above_hull_meV_per_atom": 8, "magnetic_order": "none"}, "notes_on_the_results": {"notes": ["The plasma frequency is 5.32 eV in the ab plane and 4.81 along c, with a root mean square of 5.16. On their own k-mesh, these sums have 1.15 states per eV and atom at the Fermi level.", "The resistivity times λ is 8.26 × 10⁻¹⁶ Ω m² in the ab plane and 8.80 along c, with a harmonic mean of 8.43."]}, "run_times": {"this_property": ["r²SCAN single point with band energies, 2 runs (9 atoms, 320 k-points): 16 s (bands at 78 k-points) and 25 s (bands at 150 k-points) on 4 vCPUs (AMD EPYC).", "r²SCAN single point with band energies, 5 runs (9 atoms, 320 k-points): from 15 s (bands at 320 k-points) to 33 s (bands at 938 k-points) on 16 vCPUs (AMD EPYC), summing to 98 s.", "BoltzTraP2, band interpolation and Boltzmann transport, 4 runs (9 atoms, 7 bands): from 11 s (78 irreducible k-points) to 15 s (938 irreducible k-points) on 4 vCPUs (AMD EPYC), summing to 50 s.", "Together these used 32 vCPU-minutes."]}}